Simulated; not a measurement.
{"material": "amorphous SiO₂/largely crystalline HfO₂ with an oxide layer of 75% V and 25% Ti", "family": "dipole layers between amorphous silica and largely crystalline hafnia", "design": {"dopant": "V", "codopant": "Ti", "share": 25}, "added_cations_1e14_per_cm2": {"Ti": 1.81, "V": 5.44}, "method": "Learned potentials made this structure. NEP89 quenched the two films, and PET-MAD relaxed them, and then, with every mass set to 25 u, melted the middle of the stack at 5000 K, held it at 3200 K for 4.5 ps, cooled it to 1400 K in 9 ps and then to 100 K, and relaxed it. r²SCAN at 500 eV (PAW, Γ point, dipole correction) then relaxed it for up to 12 steps, towards 0.12 eV/Å. Atoms tagged 0 stayed where the potentials put them, and those tagged 2 moved as one body. The undoped stacks' and crystalline oxides' values were calculated beforehand in the DFT code, with the same PAW files. A threshold shift is the vacuum step of a blank, which is the same stack with a layer of HfO₂, less this stack's.", "check_against_measurements": "This method missed its check: for six elements, differences between mean shifts were 0.32 V off, where 0.25 was allowed and predicting no change gives 0.44. That supports a large change's direction, and not its size. The other quantities are unchecked. Measured with Ti alone, in other stacks: about +0.25 V for 1 nm of its oxide (Maeng et al., Applied Physics Letters 96, 082905, 2010). No measured shift was compared for V.", "limits": "There is no silicon channel, gate metal or fixed charge, and the layer was put at the interface by hand. The potentials have no explicit long-range electrostatics. PET-MAD's energies favour large dipoles more than r²SCAN's do, so it probably exaggerates differences between layers. The slab's free faces can set its gap. The melt's height is fixed by an assumed volume for each oxide, which the added thickness mostly repeats.", "note": "This is one small glass. Its step scatters from glass to glass by 0.6 to 1.2 V, depending on the layer, so only the mean of many is a prediction. A state's shares are as the DFT code divides it among the atoms, and another division would give other shares.", "zero_of_the_shifts": "The blank only adds HfO₂ to HfO₂, which should shift nothing, yet its vacuum step lies 0.26 ± 0.05 V from that of the stack with no layer, for an unknown cause. So the zero of these shifts is unsure by about that much, and those from the blank were mostly more negative than the measured ones. This layer's mean shift is negative from the blank and positive from the stack with no layer, so the calculation doesn't show which way it moves a threshold.", "threshold_shift_of_all_cells_V": {"mean": -0.222, "standard_error": 0.061, "cells": 125, "mean_from_the_stack_with_no_layer": 0.061}, "r2SCAN": {"vacuum_step_hafnia_less_silica_eV": -1.526, "slab_gap_eV": 1.801, "highest_filled_state_shares": {"O": 0.92, "Si": 0.0, "Hf": 0.03, "V": 0.01, "Ti": 0.03}, "lowest_empty_state_shares": {"O": 0.23, "Si": 0.0, "Hf": 0.03, "V": 0.74, "Ti": 0.0}, "threshold_shift_V": 0.778, "largest_force_left_eV_per_angstrom": 0.078, "dopants": {"Ti": {"effective_coordination_number": 3.32, "oxygen_bond_angstrom": 1.791, "share_of_its_oxygens_on_Si": 0.25, "share_of_its_oxygens_on_Hf": 0.25}, "V": {"effective_coordination_number": 3.97, "oxygen_bond_angstrom": 1.723, "share_of_its_oxygens_on_Si": 0.1, "share_of_its_oxygens_on_Hf": 0.48}}, "Si_O_Si_bridges": 46, "oxygens_on_one_Si": 4, "O_O_bonds": 0}, "structure_from_the_learned_potentials": {"cell_angstrom": [10.5, 10.5, 30.0], "elements": "O Si Si O Si Si O O O O O O O O Si Si O Si O O Si O Si O O O O O O O O O Si Si Si Si O Si O O O O O O O O O Si Si Si O O Si O Si Si Si O O Si O Si O O O O O O O O Si O O O O Hf O Hf Hf O O Hf O O Hf O O O O O O O O O Hf O O O O Hf Hf O Hf Hf Hf O O Hf O Hf O O Hf Hf Hf O Hf O Hf Hf O Hf O O O O O O O O O O O O Hf O O Hf O O Hf Hf O O O V O V O O Ti O O V O O V O O O O O O Ti O V O O O V O", "tags": "001111010100100111101010100001111000001110011111100001000101111000001001212112212111211222221112121212211222212222211212111111122121111222211212111111111111111111111111111", "positions_angstrom": [[3.792, 8.636, 7.807], [7.759, 6.128, 6.074], [9.793, 1.104, 9.574], [5.913, 9.228, 12.351], [0.087, 8.676, 9.084], [1.707, 8.565, 11.696], [2.529, 9.743, 5.878], [4.29, 5.156, 10.04], [0.84, 8.974, 7.682], [9.656, 7.36, 9.119], [9.82, 1.981, 8.21], [0.315, 0.647, 6.19], [1.288, 8.464, 10.145], [5.934, 2.507, 5.784], [5.158, 8.145, 8.549], [6.023, 0.306, 12.018], [8.515, 3.51, 12.211], [3.145, 1.477, 9.102], [4.688, 0.925, 12.718], [5.305, 6.587, 8.166], [0.675, 0.834, 12.172], [7.894, 6.068, 7.685], [4.287, 3.585, 10.382], [7.062, 10.428, 5.738], [5.771, 2.923, 10.075], [6.581, 5.103, 5.626], [7.075, 1.338, 7.936], [5.059, 8.904, 5.501], [7.426, 7.683, 5.665], [5.054, 8.207, 10.146], [3.267, 8.891, 11.907], [6.164, 0.404, 10.394], [8.343, 4.933, 11.489], [0.003, 4.905, 6.213], [1.467, 10.311, 6.963], [2.9, 5.617, 6.007], [6.392, 8.9, 7.806], [5.436, 4.038, 6.092], [3.802, 3.193, 11.866], [6.311, 6.318, 16.763], [8.531, 1.631, 10.445], [0.161, 3.307, 6.06], [8.515, 2.015, 5.887], [6.847, 5.405, 11.8], [0.789, 9.732, 12.329], [0.575, 1.297, 10.581], [3.072, 3.076, 9.376], [8.505, 1.914, 12.058], [6.051, 1.523, 9.22], [7.073, 1.446, 6.318], [10.377, 5.223, 7.812], [4.625, 1.343, 8.516], [3.629, 8.592, 6.172], [8.742, 4.954, 9.923], [6.535, 8.962, 6.167], [9.963, 1.967, 6.59], [4.356, 5.309, 8.431], [2.015, 1.473, 12.864], [9.2, 5.596, 5.492], [3.41, 1.618, 12.054], [3.178, 0.862, 10.612], [4.752, 8.254, 11.744], [9.668, 9.998, 9.344], [1.372, 5.433, 5.539], [4.016, 4.548, 5.42], [2.956, 5.472, 7.633], [5.168, 4.098, 7.707], [2.117, 0.875, 8.037], [7.178, 7.107, 14.335], [3.246, 7.139, 5.6], [9.157, 5.873, 8.665], [7.248, 1.122, 12.676], [4.264, 7.522, 24.58], [2.074, 9.638, 18.823], [0.766, 10.336, 24.535], [6.207, 0.44, 20.494], [2.594, 1.713, 19.067], [0.766, 3.716, 23.045], [4.266, 8.968, 23.058], [0.515, 0.65, 15.2], [6.018, 5.131, 22.563], [2.453, 5.38, 20.432], [0.836, 4.002, 20.888], [0.82, 4.698, 13.4], [4.265, 3.715, 23.047], [9.652, 4.139, 18.897], [4.266, 2.957, 17.158], [6.018, 10.381, 22.573], [0.765, 5.082, 24.52], [7.763, 10.336, 24.534], [7.768, 5.083, 24.52], [2.516, 5.13, 22.564], [7.698, 4.106, 20.772], [0.628, 6.531, 20.419], [0.815, 8.225, 19.228], [7.763, 2.278, 24.576], [9.582, 1.558, 18.779], [7.763, 7.523, 24.578], [4.236, 8.657, 17.881], [6.015, 6.378, 24.15], [9.529, 5.303, 20.477], [4.264, 2.276, 24.578], [0.766, 8.97, 23.06], [0.806, 2.731, 19.067], [8.002, 2.806, 18.961], [2.516, 2.601, 22.763], [9.516, 7.855, 22.768], [7.766, 8.969, 23.059], [9.514, 10.382, 22.578], [4.27, 2.813, 19.291], [6.015, 7.855, 22.767], [2.515, 10.382, 22.576], [9.515, 6.376, 24.15], [9.514, 1.134, 24.159], [2.515, 6.378, 24.15], [0.754, 9.26, 20.991], [5.772, 4.305, 16.638], [0.766, 2.278, 24.574], [9.555, 0.207, 20.463], [6.015, 1.13, 24.157], [3.793, 5.276, 16.346], [7.646, 8.438, 19.007], [9.53, 9.231, 19.012], [4.124, 9.114, 20.776], [2.498, 4.226, 18.816], [2.282, 7.837, 16.033], [6.113, 2.034, 19.161], [9.514, 2.603, 22.764], [4.27, 10.334, 24.532], [5.836, 7.328, 19.297], [4.266, 5.082, 24.52], [7.765, 9.297, 20.932], [4.24, 6.504, 20.828], [0.746, 1.325, 20.673], [6.114, 5.538, 20.402], [9.516, 5.13, 22.562], [6.014, 2.602, 22.764], [7.764, 3.717, 23.045], [2.516, 7.856, 22.768], [7.399, 3.356, 17.144], [2.48, 0.243, 20.438], [2.515, 1.133, 24.158], [8.027, 6.57, 20.0], [0.766, 7.522, 24.579], [4.759, 6.896, 12.618], [0.862, 6.779, 16.22], [1.431, 7.143, 12.418], [2.794, 3.949, 16.526], [2.714, 3.171, 15.051], [9.296, 6.041, 12.215], [6.091, 5.898, 13.375], [10.357, 6.872, 14.795], [7.958, 1.416, 20.718], [6.613, 7.674, 15.866], [1.251, 5.204, 16.431], [7.677, 8.507, 16.85], [3.653, 8.921, 16.344], [2.662, 7.057, 19.104], [10.492, 7.237, 17.575], [6.382, 9.896, 18.859], [4.315, 1.19, 20.719], [5.86, 4.627, 14.581], [9.808, 1.355, 12.816], [1.848, 1.428, 15.687], [3.207, 0.009, 16.068], [0.23, 6.136, 13.202], [4.201, 4.016, 20.934], [1.332, 2.608, 17.068], [5.075, 8.518, 15.411], [4.185, 7.842, 19.608], [5.589, 4.601, 18.786]]}, "structure_after_r2SCAN": {"cell_angstrom": [10.5, 10.5, 30.0], "elements": "O Si Si O Si Si O O O O O O O O Si Si O Si O O Si O Si O O O O O O O O O Si Si Si Si O Si O O O O O O O O O Si Si Si O O Si O Si Si Si O O Si O Si O O O O O O O O Si O O O O Hf O Hf Hf O O Hf O O Hf O O O O O O O O O Hf O O O O Hf Hf O Hf Hf Hf O O Hf O Hf O O Hf Hf Hf O Hf O Hf Hf O Hf O O O O O O O O O O O O Hf O O Hf O O Hf Hf O O O V O V O O Ti O O V O O V O O O O O O Ti O V O O O V O", "tags": "001111010100100111101010100001111000001110011111100001000101111000001001212112212111211222221112121212211222212222211212111111122121111222211212111111111111111111111111111", "positions_angstrom": [[3.792, 8.636, 7.807], [7.759, 6.128, 6.074], [9.788, 1.109, 9.576], [5.93, 9.267, 12.342], [0.073, 8.688, 9.078], [1.721, 8.6, 11.684], [2.529, 9.743, 5.878], [4.282, 5.164, 10.038], [0.84, 8.974, 7.682], [9.658, 7.363, 9.116], [9.82, 1.981, 8.21], [0.315, 0.647, 6.19], [1.275, 8.522, 10.144], [5.934, 2.507, 5.784], [5.158, 8.145, 8.549], [6.03, 0.347, 12.017], [8.535, 3.551, 12.215], [3.145, 1.487, 9.096], [4.686, 0.948, 12.715], [5.305, 6.587, 8.166], [0.683, 0.851, 12.167], [7.894, 6.068, 7.685], [4.279, 3.597, 10.381], [7.062, 10.428, 5.738], [5.765, 2.937, 10.075], [6.581, 5.103, 5.626], [7.075, 1.338, 7.936], [5.059, 8.904, 5.501], [7.426, 7.683, 5.665], [5.07, 8.218, 10.145], [3.278, 8.946, 11.88], [6.175, 0.429, 10.394], [8.342, 4.981, 11.504], [0.003, 4.905, 6.213], [1.467, 10.311, 6.963], [2.9, 5.617, 6.007], [6.392, 8.9, 7.806], [5.436, 4.038, 6.092], [3.793, 3.21, 11.863], [6.119, 6.652, 16.762], [8.543, 1.662, 10.451], [0.161, 3.307, 6.06], [8.515, 2.015, 5.887], [6.855, 5.456, 11.851], [0.815, 9.752, 12.367], [0.58, 1.28, 10.572], [3.065, 3.084, 9.371], [8.514, 1.954, 12.062], [6.05, 1.54, 9.216], [7.073, 1.446, 6.318], [10.377, 5.223, 7.812], [4.625, 1.343, 8.516], [3.629, 8.592, 6.172], [8.729, 4.974, 9.934], [6.535, 8.962, 6.167], [9.963, 1.967, 6.59], [4.356, 5.309, 8.431], [2.009, 1.515, 12.85], [9.2, 5.596, 5.492], [3.407, 1.636, 12.05], [3.179, 0.88, 10.609], [4.76, 8.304, 11.735], [9.645, 10.007, 9.332], [1.372, 5.433, 5.539], [4.016, 4.548, 5.42], [2.956, 5.472, 7.633], [5.168, 4.098, 7.707], [2.117, 0.875, 8.037], [7.15, 7.309, 14.369], [3.246, 7.139, 5.6], [9.157, 5.873, 8.665], [7.246, 1.175, 12.677], [4.05, 8.012, 24.62], [1.884, 10.126, 18.857], [0.552, 10.826, 24.575], [5.983, 0.873, 20.523], [2.372, 2.193, 19.15], [0.552, 4.206, 23.085], [4.052, 9.458, 23.098], [0.412, 1.017, 15.312], [5.804, 5.621, 22.604], [2.235, 5.864, 20.461], [0.626, 4.498, 20.929], [0.737, 4.837, 13.556], [4.051, 4.205, 23.088], [9.428, 4.596, 18.951], [4.051, 3.343, 17.232], [5.804, 10.871, 22.614], [0.551, 5.571, 24.56], [7.549, 10.825, 24.575], [7.554, 5.572, 24.56], [2.302, 5.62, 22.604], [7.487, 4.572, 20.83], [0.394, 7.004, 20.37], [0.61, 8.719, 19.219], [7.549, 2.768, 24.616], [9.376, 2.01, 18.832], [7.549, 8.012, 24.619], [4.008, 9.066, 17.861], [5.801, 6.867, 24.19], [9.308, 5.775, 20.52], [4.05, 2.766, 24.618], [0.552, 9.459, 23.101], [0.58, 3.198, 19.135], [7.784, 3.25, 19.028], [2.302, 3.091, 22.803], [9.302, 8.345, 22.809], [7.552, 9.458, 23.099], [9.3, 10.871, 22.619], [4.063, 3.265, 19.364], [5.801, 8.344, 22.808], [2.301, 10.872, 22.616], [9.301, 6.866, 24.19], [9.3, 1.624, 24.2], [2.301, 6.867, 24.19], [0.555, 9.733, 21.017], [5.602, 4.634, 16.683], [0.552, 2.768, 24.615], [9.338, 0.662, 20.501], [5.801, 1.62, 24.197], [3.65, 5.627, 16.303], [7.428, 8.875, 19.035], [9.307, 9.669, 19.057], [3.935, 9.592, 20.79], [2.32, 4.705, 18.859], [2.276, 8.186, 15.875], [5.893, 2.457, 19.211], [9.3, 3.092, 22.805], [4.056, 10.824, 24.572], [5.612, 7.746, 19.287], [4.052, 5.571, 24.561], [7.541, 9.755, 20.968], [4.026, 6.99, 20.866], [0.516, 1.804, 20.736], [5.886, 5.981, 20.438], [9.302, 5.62, 22.603], [5.8, 3.092, 22.804], [7.55, 4.207, 23.086], [2.302, 8.346, 22.808], [7.228, 3.71, 17.187], [2.258, 0.714, 20.493], [2.301, 1.622, 24.198], [7.798, 7.023, 20.036], [0.552, 8.012, 24.619], [4.752, 6.964, 12.634], [0.803, 7.228, 16.144], [1.468, 7.156, 12.372], [2.606, 4.354, 16.562], [2.514, 3.482, 15.131], [9.301, 6.108, 12.2], [6.114, 6.043, 13.414], [10.324, 7.197, 14.698], [7.738, 1.863, 20.76], [6.556, 7.966, 15.858], [1.132, 5.658, 16.503], [7.583, 8.789, 16.901], [3.604, 9.292, 16.27], [2.464, 7.536, 19.143], [10.455, 7.855, 17.438], [6.15, 10.312, 18.884], [4.1, 1.655, 20.787], [5.787, 4.819, 14.637], [9.814, 1.37, 12.805], [1.719, 1.778, 15.877], [3.125, 0.373, 16.017], [0.207, 6.272, 13.212], [4.012, 4.512, 20.975], [1.135, 3.044, 17.152], [5.079, 8.899, 15.407], [3.986, 8.309, 19.626], [5.421, 5.007, 18.824]]}, "run_times": ["melt and quench of 2 cells with the learned potential PET-MAD, 64 runs (171 atoms): 2,806 to 5,474 s each on 4 vCPUs (AMD EPYC, Intel Xeon).", "r²SCAN relaxation, 127 runs (171 atoms): 115 to 875 s each on 16 vCPUs (AMD EPYC, Intel Xeon).", "HSE06 single point, 4 runs (171 atoms): 516 to 1,240 s each on 16 vCPUs (AMD EPYC, Intel Xeon)."]}